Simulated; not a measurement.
{"conductor": "Mo3Al (A15)", "space_group": "Pm-3n (223)", "shape": "a free-standing (110) film with both faces ending in Mo that, as cut, lies 0.87 Å above the next layer, of Al", "atoms_in_the_bare_cut's_repeat": "Al4Mo10", "nominal_thickness_nm_at_r²SCAN's_lattice": 0.61, "series": ["The (110) films of Mo3Al (A15) with both faces ending in Mo that, as cut, lies 0.87 Å above the next layer, of Al", "Conductors' bare films of about 0.7 nm in thickness"], "about": "The ballistic conductance counts the channels that are open along the current, with the atoms at rest. It's the most that this perfect periodic structure could pass, with ideal contacts, and isn't a resistivity: a real line conducts far less once it's longer than a mean free path, and roughness can scatter its surface's states most.", "method": "Plane-wave PAW DFT in VASP, in r²SCAN, PBEsol, RPBE and PBEsol+SOC, at 450 eV, with the datasets Al and Mo_pv, about 15 Å of vacuum and no dipole correction. The structure is r²SCAN's, and in PBEsol and RPBE it's scaled evenly to that method's own bulk volume, without being relaxed again. PBEsol+SOC adds spin–orbit coupling to PBEsol's converged potential, without further self-consistency. The self-consistent run, which gives the work function, has a Gaussian smearing of 0.06 eV, and k-points that span 60 Å or more. In its fixed potential we took the bands and their slopes at 70 k-points in r²SCAN. Our own script then continued each level linearly across its cell of that mesh, found the chemical potential at 300 K, and averaged the number of open channels over the electrons' energies. The bulk's values are calculated likewise, along the same direction. The nominal thickness is that of a layer that holds the conductor's atoms at the bulk's mean volume for an atom. The excess energy is at 0 K, over as much of the bulk crystal as its atoms make, with the rest as Al metal. That is a lower bound, as the conductor may form a richer compound before it can stand beside that element. 1 fΩ m² is 10⁻¹⁵ Ω m², and one quantum is 77.5 µS.", "structure_found_by": "It's a flat cut through the crystal. It keeps r²SCAN's bulk lattice along its plane, in the shortest repeat. PBEsol relaxed all its atoms, both as cut and from a shaken start with no symmetry. The shaken one ended no lower, to within 6 meV, so r²SCAN then relaxed the other. Longer repeats and other packings weren't searched, so it needn't be the lowest form, and a real film might reconstruct or break up. r²SCAN's relaxation has 0.1 eV of smearing, and k-points that span 40 Å or more. With those it also tried a start with parallel moments and one with mixed signs. The cell is 0.125 eV lower with moments, so it was relaxed again with them, and the other methods start from those. Each method's final run also started from larger moments, whose state is taken, with no further relaxation, if it's over 3 meV lower. Another magnetic order may be lower still.", "tests": "Our sums gave free electrons' exact conductance within 1% in one, two and three dimensions, but they can miscount at a node or a small gap, usually upwards, unless the mesh there is very fine. Several metals' bulk conductances are within about 1% of those that a second code, our DFT code, gave by another method, and CoSi's and CuAl2's within 3%. A finer mesh moved most tested bulks' by at most about 1%. In seven films, of Cu, Ru, Mo, NiAl, MoP, CoSi and NbAs, a cutoff of 600 eV, 5 Å more vacuum, denser k-points or a finer mesh for the bands moved r²SCAN's conductance by at most 1.1%, its excess energy by 0.4% and its work function by 0.03 eV (0.7%). ", "lab_check": "The conductance hasn't been checked against measurements. The work functions missed our check, on 24 clean faces of ten elements, in films of 1.5 nm or more, against Derry, Kern and Worth's recommended values (as arXiv:1902.07811 quotes them). On average r²SCAN's were 0.28 eV (5.9%) off, PBEsol's 0.20 eV (4.2%) and RPBE's 0.41 eV (8.7%), mostly too low, where our mark was 5%. Their changes between faces were 38 to 43% off, against a mark of 35%, though about 89% had the right sign.", "doubts": ["Some of these results are doubtful; see the notes after them."], "results": {"r²SCAN": {"ballistic_conductance_along": {"[001]": {"in_quanta_of_2e2_over_h_per_nm_of_width": 5.33, "per_area_of_the_cross_section_per_fOhm_m2": 0.674, "the_bulk's_per_fOhm_m2": 0.575, "over_the_bulk's": 1.17, "quanta_with_the_chemical_potential_shifted_by_eV": {"-0.2": 6.21, "-0.1": 6.05, "+0.1": 5.55, "+0.2": 6.24}, "percent_in_the_up_spin": 54}, "[1-10]": {"in_quanta_of_2e2_over_h_per_nm_of_width": 3.2, "per_area_of_the_cross_section_per_fOhm_m2": 0.404, "the_bulk's_per_fOhm_m2": 0.497, "over_the_bulk's": 0.814, "quanta_with_the_chemical_potential_shifted_by_eV": {"-0.2": 2.95, "-0.1": 3.3, "+0.1": 3.95, "+0.2": 4.6}, "percent_in_the_up_spin": 46}}, "density_of_states_at_the_chemical_potential_per_eV_and_atom_of_the_conductor": 0.556, "the_bulk's_density_of_states": 0.425, "work_function_eV": 3.79, "excess_energy_eV_per_atom": 0.842, "excess_energy_per_nominal_surface_J_m2": 2.73, "moments_in_the_atoms'_spheres_muB": {"least": -0.03, "most": 0.63, "sum": 2.98}}, "PBEsol": {"lengths_scaled_by": 0.9939, "ballistic_conductance_along": {"[001]": {"in_quanta_of_2e2_over_h_per_nm_of_width": 8.6, "per_area_of_the_cross_section_per_fOhm_m2": 1.1, "the_bulk's_per_fOhm_m2": 0.556, "over_the_bulk's": 1.97, "quanta_with_the_chemical_potential_shifted_by_eV": {"-0.2": 5.6, "-0.1": 6.39, "+0.1": 8.5, "+0.2": 7.24}}, "[1-10]": {"in_quanta_of_2e2_over_h_per_nm_of_width": 4.43, "per_area_of_the_cross_section_per_fOhm_m2": 0.563, "the_bulk's_per_fOhm_m2": 0.485, "over_the_bulk's": 1.16, "quanta_with_the_chemical_potential_shifted_by_eV": {"-0.2": 3.99, "-0.1": 4.13, "+0.1": 4.3, "+0.2": 3.86}}}, "density_of_states_at_the_chemical_potential_per_eV_and_atom_of_the_conductor": 1.33, "the_bulk's_density_of_states": 0.406, "work_function_eV": 3.87, "excess_energy_eV_per_atom": 0.864, "excess_energy_per_nominal_surface_J_m2": 2.83, "moments_in_the_atoms'_spheres_muB": "none"}, "RPBE": {"lengths_scaled_by": 1.0081, "ballistic_conductance_along": {"[001]": {"in_quanta_of_2e2_over_h_per_nm_of_width": 7.86, "per_area_of_the_cross_section_per_fOhm_m2": 0.986, "the_bulk's_per_fOhm_m2": 0.564, "over_the_bulk's": 1.75, "quanta_with_the_chemical_potential_shifted_by_eV": {"-0.2": 5.42, "-0.1": 6.87, "+0.1": 8.21, "+0.2": 7.19}, "percent_in_the_up_spin": 53}, "[1-10]": {"in_quanta_of_2e2_over_h_per_nm_of_width": 4.34, "per_area_of_the_cross_section_per_fOhm_m2": 0.545, "the_bulk's_per_fOhm_m2": 0.489, "over_the_bulk's": 1.11, "quanta_with_the_chemical_potential_shifted_by_eV": {"-0.2": 3.76, "-0.1": 4.06, "+0.1": 4.21, "+0.2": 3.49}, "percent_in_the_up_spin": 49}}, "density_of_states_at_the_chemical_potential_per_eV_and_atom_of_the_conductor": 1.32, "the_bulk's_density_of_states": 0.461, "work_function_eV": 3.66, "excess_energy_eV_per_atom": 0.741, "excess_energy_per_nominal_surface_J_m2": 2.36, "moments_in_the_atoms'_spheres_muB": {"least": 0.0, "most": 0.15, "sum": 0.72}}, "PBEsol+SOC": {"lengths_scaled_by": 0.9939, "ballistic_conductance_along": {"[001]": {"in_quanta_of_2e2_over_h_per_nm_of_width": 8.04, "per_area_of_the_cross_section_per_fOhm_m2": 1.02, "the_bulk's_per_fOhm_m2": 0.554, "over_the_bulk's": 1.85, "quanta_with_the_chemical_potential_shifted_by_eV": {"-0.2": 4.99, "-0.1": 5.82, "+0.1": 8.19, "+0.2": 7.07}}, "[1-10]": {"in_quanta_of_2e2_over_h_per_nm_of_width": 4.16, "per_area_of_the_cross_section_per_fOhm_m2": 0.529, "the_bulk's_per_fOhm_m2": 0.482, "over_the_bulk's": 1.1, "quanta_with_the_chemical_potential_shifted_by_eV": {"-0.2": 3.6, "-0.1": 3.84, "+0.1": 4.06, "+0.2": 3.59}}}, "density_of_states_at_the_chemical_potential_per_eV_and_atom_of_the_conductor": 1.31, "the_bulk's_density_of_states": 0.406}}, "agreement_on_the_conductance_per_area": {"[001]": {"range_across_methods_as_percent_of_their_mean": 45, "it_is": "above the bulk's in every method"}, "[1-10]": {"range_across_methods_as_percent_of_their_mean": 31, "it_is": "above the bulk's in some methods, and below it in others"}}, "inside_the_film": {"about": "In r²SCAN. The shares of the conductance along [001] weigh each state by its projections on the atoms' spheres, which favour d orbitals.", "layers": 7, "spacings_of_the_top_layers_in_the_bulk_and_here_A": [[0.875, 0.551], [0.875, 1.061], [0.875, 0.802]], "percent_of_the_conductance_by_layer_from_the_top": [["Mo2", 25.2], ["Al2", 1.5], ["Mo2", 18.1], ["Mo2", 10.2], ["Mo2", 18.1], ["Al2", 1.5], ["Mo2", 25.3]]}, "structure_in_r²SCAN": {"repeat_A": [[4.9501, 0.0, 0.0], [0.0, 7.0005, 0.0]], "currents'_directions": {"[001]": [1.0, 0.0, 0.0], "[1-10]": [0.0, 1.0, 0.0]}, "atoms_A": [["Mo", 4.95, 1.046, 7.737], ["Mo", 2.475, 2.454, 7.737], ["Al", 2.475, 6.857, 8.288], ["Al", 4.95, 3.644, 8.288], ["Mo", 4.95, 6.242, 9.348], ["Mo", 2.475, 4.259, 9.348], ["Mo", 3.713, 1.75, 10.15], ["Mo", 6.188, 1.75, 10.15], ["Mo", 4.95, 4.259, 10.952], ["Mo", 2.475, 6.242, 10.952], ["Al", 2.475, 3.644, 12.012], ["Al", 4.95, 6.857, 12.012], ["Mo", 4.95, 2.454, 12.563], ["Mo", 2.475, 1.046, 12.563]], "their_moments_muB": [0.62, 0.62, 0.0, 0.0, 0.12, 0.12, -0.03, -0.03, 0.12, 0.12, 0.0, 0.0, 0.62, 0.62]}, "notes_on_the_results": {"doubts": ["It has moments in r²SCAN, unlike the bulk in these runs. r²SCAN tends to overestimate a metal's moments, so they may be too large or spurious.", "The methods differ by over half on the largest moment, which is part of their spread."]}, "run_times": ["r²SCAN relaxation of a bulk crystal, in VASP, 4 runs (1 to 8 atoms): 12 to 125 s each on 16 vCPUs (AMD EPYC).", "r²SCAN bands of a bulk crystal, in VASP (8 atoms): 304 s on 32 vCPUs (AMD EPYC).", "PBEsol relaxation of a bulk crystal, in VASP, 4 runs (1 to 8 atoms): 6 to 59 s each on 16 vCPUs (AMD EPYC, Intel Xeon).", "PBEsol bands of a bulk crystal, in VASP (8 atoms): 100 s on 32 vCPUs (AMD EPYC).", "RPBE relaxation of a bulk crystal, in VASP, 4 runs (1 to 8 atoms): 6 to 46 s each on 16 vCPUs (AMD EPYC, Intel Xeon).", "RPBE bands of a bulk crystal, in VASP (8 atoms): 127 s on 32 vCPUs (Intel Xeon).", "PBEsol bands with spin–orbit coupling of a bulk crystal, in VASP (8 atoms): 457 s on 32 vCPUs (Intel Xeon).", "PBEsol relaxation of a film, in VASP, 2 runs (14 atoms): 457 to 1,056 s each on 16 vCPUs (AMD EPYC).", "r²SCAN relaxation of a film, in VASP, 2 runs (14 atoms): 700 to 797 s each on 16 vCPUs (AMD EPYC).", "r²SCAN single point of a film, in VASP, 3 runs (14 atoms): 785 to 1,349 s each on 16 vCPUs (AMD EPYC, Intel Xeon).", "r²SCAN bands of a film, in VASP (14 atoms): 3,469 s on 16 vCPUs (AMD EPYC).", "r²SCAN single point of a bulk crystal, in VASP, 2 runs (1 to 8 atoms): 20 to 405 s each on 16 vCPUs (AMD EPYC).", "PBEsol bands of a film, in VASP (14 atoms): 1,428 s on 16 vCPUs (AMD EPYC).", "PBEsol single point of a film, in VASP (14 atoms): 589 s on 16 vCPUs (Intel Xeon).", "PBEsol single point of a bulk crystal, in VASP, 2 runs (1 to 8 atoms): 5 to 186 s each on 16 vCPUs (AMD EPYC, Intel Xeon).", "RPBE bands of a film, in VASP (14 atoms): 1,705 s on 16 vCPUs (AMD EPYC).", "RPBE single point of a film, in VASP (14 atoms): 1,153 s on 16 vCPUs (AMD EPYC).", "RPBE single point of a bulk crystal, in VASP, 2 runs (1 to 8 atoms): 37 to 284 s each on 16 vCPUs (AMD EPYC).", "PBEsol bands with spin–orbit coupling of a film, in VASP (14 atoms): 3,284 s on 16 vCPUs (AMD EPYC)."]}